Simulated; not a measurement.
{"formula": "Li2TiN2", "space_group": "P-3m1", "property": "refractive index and optical absorption", "method": {"name": "r²SCAN by independent particles, moved to HSE06's gap, without excitons, local fields, phonons or spin–orbit coupling", "program": "dft", "known_error": "In our tests on 54 crystals with direct gaps over 1.2 eV, it missed the refractive index measured below the gap by 3% on average, while Abbe numbers were about a quarter too high, and absorption near the edge was often only half the measured."}, "notes": ["The onsets share the error of HSE06's gap. In our tests on 150 semiconductors to which it gave 1 to 4 eV, HSE06 missed the measured gap by 0.3 eV on average, and was up to about 1 eV too narrow in ionic ones.", "The remaining notes are on the crystal's structure and ground state.", "The gap in r²SCAN is typically 20 to 30% too narrow, by our tests."], "values": {"refractive_index_at_long_wavelengths": 2.82, "electronic_permittivity": 7.93, "refractive_index_at_589_nm": 3.16, "refractive_index_at_589_nm_by_polarisation": {"across c": 3.37, "along c": 2.72}, "birefringence_at_long_wavelengths": 0.431, "birefringence_at_589_nm": 0.65, "abbe_number": null, "onset_of_direct_absorption_at_1_per_μm_eV": 2.6, "onset_above_band_gap_eV": 0.7, "onset_of_direct_absorption_at_10_per_μm_eV": 2.68, "direct_absorption_at_589_nm_per_μm": 0, "efficiency_of_an_ideal_solar_cell_0.5_μm_thick_by_direct_absorption_percent": 7.3}, "structure": {"cell": {"a": 3.065, "c": 5.372}, "sites": [["Li", "2d", "1/3", "2/3", 0.3702], ["Ti", "1a", 0, 0, 0], ["N", "2d", "1/3", "2/3", 0.788]], "relaxed_in": "r²SCAN", "starting_structure": "a calculated one from the Materials Project"}, "ground_state": {"method": "r²SCAN", "program": "dft", "energy_above_hull_meV_per_atom": 22, "magnetic_order": "none"}, "notes_on_the_results": {"notes": ["Every transition is moved up by 0.82 eV, which makes the least direct gap 2.60 eV, as in HSE06. The band gap in HSE06 is 1.90 eV, and without phonons nothing is absorbed between the two.", "The transition across r²SCAN's least direct gap, at Γ, is allowed: its Kane energy 2|p|²/m is 2.25 eV, as a mean over polarisations (3.4 across c and 0.00 along c). Several states lie at each end, and the Kane energy is summed over those at one end.", "Some polarisation reaches 1 per μm at 2.60 eV, and at 3.02 eV all of them do, a spread of 0.43 eV. By axis, it is first reached at 2.60 eV across c and 3.02 eV along c.", "Up to 10 eV, the mean ε₂, smoothed by 0.1 eV, has peaks of 15 at 3.7 eV, 6.3 at 5.7 eV, 10 at 7.3 eV and 4.9 at 9.0 eV.", "The mean index rises by 0.5481 from 656 to 486 nm, for an Abbe number of 4.0, which doesn't count, since the crystal absorbs at or near those wavelengths.", "Sunlight (AM1.5G) offers 17.0 mA/cm² above the band gap of 1.90 eV, of which a film 500 nm thick on a mirror, with no reflection at its front, absorbs 5.1 by direct transitions. With only the radiative loss of a perfect absorber with that gap, a film's efficiency would be 7.3%. With so indirect a gap a real film also absorbs with a phonon's help, as silicon does, and could be far more efficient.", "The remaining notes are on the crystal's structure and ground state.", "The crystal lies 22 meV per atom above another structure of this formula, one from our own calculations in space group Pmma."]}, "run_times": {"this_property": ["HSE06 single point with band energies (5 atoms, 375 k-points, bands at 3 k-points): 13 s on 16 vCPUs (AMD EPYC).", "r²SCAN single point with independent-particle optics (5 atoms, 450 k-points, 32 bands, k·p interpolation between the k-points): 17 s on 4 vCPUs (Intel Xeon).", "r²SCAN single point with independent-particle optics (5 atoms, 450 k-points, 1 k-point for the optics, 13 empty bands): 6 s on 4 vCPUs (Intel Xeon).", "Together these used 5.0 vCPU-minutes."]}}